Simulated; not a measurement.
{"formula": "C2H12O4S", "space_group": "P2_1/c", "property": "refractive index and optical absorption", "method": {"name": "r²SCAN+rVV10 by independent particles, moved to HSE06's gap, without excitons, local fields, phonons or spin–orbit coupling", "program": "dft", "known_error": "In our tests on three crystals of molecules or rare-gas atoms the refractive index was 6 to 9% too high, partly because their relaxed cells are denser than the measured ones."}, "notes": ["The onsets rest on HSE06's gap, which is too narrow in such crystals, and leave out excitons, which lower a real edge and so take back much of that error, or reverse it. In our two tests, that gap lay 0.3 and 0.4 eV above the measured edge of absorption.", "Coordinates of k are in the reciprocal axes of the conventional cell.", "The remaining notes are on the crystal's structure and ground state.", "In a crystal of molecules, the gap in r²SCAN+rVV10 was typically 35 to 45% narrower than by G₀W₀ in our tests."], "structure": {"cell": {"a": 9.753, "b": 6.903, "c": 9.69, "beta": 99.69}, "sites": [["C", "4e", 0.2162, 0.1176, 0.1237], ["C", "4e", 0.2507, 0.0272, 0.5165], ["H", "4e", 0.0684, 0.6687, 0.2354], ["H", "4e", 0.1124, 0.4956, 0.3386], ["H", "4e", 0.1455, 0.4999, 0.6388], ["H", "4e", 0.203, 0.6, 0.9613], ["H", "4e", 0.2707, 0.1717, 0.2238], ["H", "4e", 0.2902, 0.0715, 0.0574], ["H", "4e", 0.3029, 0.5136, 0.1209], ["H", "4e", 0.3082, 0.6779, 0.329], ["H", "4e", 0.3226, 0.0987, 0.458], ["H", "4e", 0.4446, 0.7407, 0.2681], ["H", "4e", 0.4572, 0.0522, 0.861], ["H", "4e", 0.4768, 0.7104, 0.5337], ["O", "4e", 0.0595, 0.2306, 0.8903], ["O", "4e", 0.1389, 0.6265, 0.314], ["O", "4e", 0.4107, 0.688, 0.3511], ["O", "4e", 0.4799, 0.1915, 0.8685], ["S", "4e", 0.1129, 0.1901, 0.5365]], "relaxed_in": "r²SCAN+rVV10", "starting_structure": "a measured one, of the deuterated compound, from the Crystallography Open Database"}, "values": {"refractive_index_at_long_wavelengths": 1.55, "electronic_permittivity": 2.4, "refractive_index_at_589_nm": 1.56, "refractive_index_at_589_nm_by_polarisation": {"at 34° from a": 1.52, "along b": 1.57, "at 44° from c": 1.59}, "birefringence_at_long_wavelengths": 0.067, "birefringence_at_589_nm": 0.07, "abbe_number": 59, "onset_of_direct_absorption_at_1_per_μm_eV": 6.45, "onset_above_band_gap_eV": 0.07, "onset_of_direct_absorption_at_10_per_μm_eV": 6.5, "direct_absorption_at_589_nm_per_μm": 0, "efficiency_of_an_ideal_solar_cell_0.5_μm_thick_by_direct_absorption_percent": 0.0}, "ground_state": {"method": "r²SCAN+rVV10", "program": "dft", "energy_above_hull_meV_per_atom": 80, "magnetic_order": "none"}, "notes_on_the_results": {"notes": ["Every transition is moved up by 1.15 eV, which makes the least direct gap 6.45 eV, as in HSE06. The band gap in HSE06 is 6.38 eV, and without phonons nothing is absorbed between the two.", "The transition across r²SCAN+rVV10's least direct gap, at a point near k = (0.33, 0.33, 0), is weak: its Kane energy 2|p|²/m is 0.23 eV, as a mean over polarisations. The first transition at that point whose mean Kane energy is 1 eV or more lies 2.16 eV higher. But absorption is strong just above that gap, so the transition across the least direct gap doesn't describe the edge.", "The polarisations' onsets lie close together: their spread, from where one reaches 1 per μm to where all do, is 0.06 eV.", "Up to 13 eV, the mean ε₂, smoothed by 0.1 eV, has peaks of 0.78 at 6.6 eV, 1.9 at 10.3 eV, 2.1 at 11.1 eV and 2.7 at 12.1 eV.", "The remaining notes are on the crystal's structure and ground state.", "Its volume ends 9% smaller than in the measured structure from which it began. The calculation leaves out thermal and zero-point expansion."]}, "run_times": {"this_property": ["HSE06 single point with band energies (76 atoms, 12 k-points, bands at 8 k-points): 42 s on 16 vCPUs (AMD EPYC).", "r²SCAN+rVV10 single point with independent-particle optics (76 atoms, 32 k-points, 16-point k-mesh for the optics, 267 bands, k·p interpolation between the k-points): 34 s on 16 vCPUs (AMD EPYC).", "r²SCAN+rVV10 single point with independent-particle optics (76 atoms, 32 k-points, 1 k-point for the optics, 116 empty bands): 25 s on 16 vCPUs (AMD EPYC).", "Together these used 27 vCPU-minutes."]}}